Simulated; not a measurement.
{"formula": "C17H21NO", "space_group": "P-1", "property": "electric field gradients and quadrupole couplings", "method": {"name": "r²SCAN+rVV10", "program": "dft", "known_error": "In our tests on 74 crystals, 83 quadrupole couplings of various elements lay typically 10% from the measured ones, and within 25% four times in five, though small ones can be far off."}, "notes": ["The gradients are for atoms at rest. Vzz is the tensor's principal value of largest size. A coupling is the size of eQVzz/h, for the isotope's tabulated quadrupole moment Q (Stone, IAEA, INDC(NDS)-0833, 2021). A site's number counts its element's sites in the structure's order.", "Our tests had no ²H, and no ¹⁴N in a molecule. Where water or a CH₃, NH₃ or NH₄ group turns, a measured coupling is an average, and can be far smaller.", "The remaining notes are on the crystal's structure and ground state.", "In a crystal of molecules, the gap in r²SCAN+rVV10 was typically 35 to 45% narrower than by G₀W₀ in our tests."], "caution": "Some of these results are doubtful; see the notes after them.", "values": {"sites": {"C1": {"Vzz_1e21_V_per_m2": 2.73, "asymmetry": 0.25}, "C2": {"Vzz_1e21_V_per_m2": 2.74, "asymmetry": 0.02}, "C3": {"Vzz_1e21_V_per_m2": 2.17, "asymmetry": 0.55}, "C4": {"Vzz_1e21_V_per_m2": -0.51, "asymmetry": 0.65}, "C5": {"Vzz_1e21_V_per_m2": 0.74, "asymmetry": 0.23}, "C6": {"Vzz_1e21_V_per_m2": 2.09, "asymmetry": 0.33}, "C7": {"Vzz_1e21_V_per_m2": 2.47, "asymmetry": 0.32}, "C8": {"Vzz_1e21_V_per_m2": -0.38, "asymmetry": 0.95}, "C9": {"Vzz_1e21_V_per_m2": -0.98, "asymmetry": 0.79}, "C10": {"Vzz_1e21_V_per_m2": -3.12, "asymmetry": 0.07}, "C11": {"Vzz_1e21_V_per_m2": -0.62, "asymmetry": 0.98}, "C12": {"Vzz_1e21_V_per_m2": -0.84, "asymmetry": 0.9}, "C13": {"Vzz_1e21_V_per_m2": 0.58, "asymmetry": 0.54}, "C14": {"Vzz_1e21_V_per_m2": -0.55, "asymmetry": 0.65}, "C15": {"Vzz_1e21_V_per_m2": 3.25, "asymmetry": 0.21}, "C16": {"Vzz_1e21_V_per_m2": 0.63, "asymmetry": 0.99}, "C17": {"Vzz_1e21_V_per_m2": 3.12, "asymmetry": 0.68}, "H1": {"Vzz_1e21_V_per_m2": 2.82, "asymmetry": 0.05, "isotope": "2H", "quadrupole_coupling_size_MHz": 0.195, "highest_NQR_line_MHz": 0.148}, "H2": {"Vzz_1e21_V_per_m2": 2.81, "asymmetry": 0.01, "isotope": "2H", "quadrupole_coupling_size_MHz": 0.194, "highest_NQR_line_MHz": 0.146}, "H3": {"Vzz_1e21_V_per_m2": 2.77, "asymmetry": 0.02, "isotope": "2H", "quadrupole_coupling_size_MHz": 0.192, "highest_NQR_line_MHz": 0.145}, "H4": {"Vzz_1e21_V_per_m2": 2.77, "asymmetry": 0.03, "isotope": "2H", "quadrupole_coupling_size_MHz": 0.191, "highest_NQR_line_MHz": 0.145}, "H5": {"Vzz_1e21_V_per_m2": 2.78, "asymmetry": 0.02, "isotope": "2H", "quadrupole_coupling_size_MHz": 0.192, "highest_NQR_line_MHz": 0.145}, "H6": {"Vzz_1e21_V_per_m2": 2.82, "asymmetry": 0.03, "isotope": "2H", "quadrupole_coupling_size_MHz": 0.195, "highest_NQR_line_MHz": 0.148}, "H7": {"Vzz_1e21_V_per_m2": 2.71, "asymmetry": 0.07, "isotope": "2H", "quadrupole_coupling_size_MHz": 0.187, "highest_NQR_line_MHz": 0.144}, "H8": {"Vzz_1e21_V_per_m2": 2.77, "asymmetry": 0.01, "isotope": "2H", "quadrupole_coupling_size_MHz": 0.192, "highest_NQR_line_MHz": 0.144}, "H9": {"Vzz_1e21_V_per_m2": 2.82, "asymmetry": 0.04, "isotope": "2H", "quadrupole_coupling_size_MHz": 0.195, "highest_NQR_line_MHz": 0.148}, "H10": {"Vzz_1e21_V_per_m2": 2.92, "asymmetry": 0.04, "isotope": "2H", "quadrupole_coupling_size_MHz": 0.202, "highest_NQR_line_MHz": 0.154}, "H11": {"Vzz_1e21_V_per_m2": 2.7, "asymmetry": 0.02, "isotope": "2H", "quadrupole_coupling_size_MHz": 0.187, "highest_NQR_line_MHz": 0.141}, "H12": {"Vzz_1e21_V_per_m2": 2.77, "asymmetry": 0.01, "isotope": "2H", "quadrupole_coupling_size_MHz": 0.191, "highest_NQR_line_MHz": 0.144}, "H13": {"Vzz_1e21_V_per_m2": 2.73, "asymmetry": 0.03, "isotope": "2H", "quadrupole_coupling_size_MHz": 0.189, "highest_NQR_line_MHz": 0.143}, "H14": {"Vzz_1e21_V_per_m2": 2.8, "asymmetry": 0.02, "isotope": "2H", "quadrupole_coupling_size_MHz": 0.194, "highest_NQR_line_MHz": 0.146}, "H15": {"Vzz_1e21_V_per_m2": 2.76, "asymmetry": 0.02, "isotope": "2H", "quadrupole_coupling_size_MHz": 0.191, "highest_NQR_line_MHz": 0.144}, "H16": {"Vzz_1e21_V_per_m2": 2.78, "asymmetry": 0.03, "isotope": "2H", "quadrupole_coupling_size_MHz": 0.192, "highest_NQR_line_MHz": 0.146}, "H17": {"Vzz_1e21_V_per_m2": 2.77, "asymmetry": 0.02, "isotope": "2H", "quadrupole_coupling_size_MHz": 0.192, "highest_NQR_line_MHz": 0.145}, "H18": {"Vzz_1e21_V_per_m2": 2.65, "asymmetry": 0.06, "isotope": "2H", "quadrupole_coupling_size_MHz": 0.183, "highest_NQR_line_MHz": 0.14}, "H19": {"Vzz_1e21_V_per_m2": 2.79, "asymmetry": 0.03, "isotope": "2H", "quadrupole_coupling_size_MHz": 0.193, "highest_NQR_line_MHz": 0.146}, "H20": {"Vzz_1e21_V_per_m2": 2.8, "asymmetry": 0.01, "isotope": "2H", "quadrupole_coupling_size_MHz": 0.194, "highest_NQR_line_MHz": 0.146}, "H21": {"Vzz_1e21_V_per_m2": 2.87, "asymmetry": 0.02, "isotope": "2H", "quadrupole_coupling_size_MHz": 0.198, "highest_NQR_line_MHz": 0.149}, "O": {"Vzz_1e21_V_per_m2": -15.3, "asymmetry": 0.21, "isotope": "17O", "quadrupole_coupling_size_MHz": 9.5, "highest_NQR_line_MHz": 2.82}, "N": {"Vzz_1e21_V_per_m2": -7.76, "asymmetry": 0.12, "Vzz_axis": "at 89° to its shortest bond (to C)", "isotope": "14N", "quadrupole_coupling_size_MHz": 3.84, "highest_NQR_line_MHz": 2.99}}}, "structure": {"cell": {"a": 6.413, "b": 6.515, "c": 15.511, "alpha": 95.41, "beta": 90.57, "gamma": 98.3}, "sites": [["C", "2i", 0.0523, 0.4004, 0.3886], ["C", "2i", 0.0942, 0.7283, 0.3248], ["C", "2i", 0.0991, 0.3297, 0.7175], ["C", "2i", 0.1109, 0.1814, 0.8651], ["C", "2i", 0.1333, 0.2531, 0.4451], ["C", "2i", 0.1439, 0.6576, 0.6539], ["C", "2i", 0.1728, 0.5943, 0.3781], ["C", "2i", 0.1906, 0.392, 0.9161], ["C", "2i", 0.2105, 0.2086, 0.7756], ["C", "2i", 0.2176, 0.5224, 0.7075], ["C", "2i", 0.2341, 0.0337, 0.9098], ["C", "2i", 0.24, 0.2956, 0.1871], ["C", "2i", 0.3803, 0.6614, 0.4251], ["C", "2i", 0.4238, 0.3811, 0.8979], ["C", "2i", 0.4237, 0.3521, 0.7986], ["C", "2i", 0.4531, 0.1693, 0.929], ["C", "2i", 0.438, 0.2864, 0.239], ["H", "2i", 0.0172, 0.1145, 0.4487], ["H", "2i", 0.0595, 0.865, 0.139], ["H", "2i", 0.1331, 0.5238, 0.8899], ["H", "2i", 0.1702, 0.326, 0.5109], ["H", "2i", 0.1549, 0.3947, 0.985], ["H", "2i", 0.1103, 0.2057, 0.2178], ["H", "2i", 0.1865, 0.8784, 0.3165], ["H", "2i", 0.1595, 0.9891, 0.9697], ["H", "2i", 0.2044, 0.4527, 0.1827], ["H", "2i", 0.237, 0.8055, 0.6447], ["H", "2i", 0.2352, 0.058, 0.7435], ["H", "2i", 0.2449, 0.8909, 0.8681], ["H", "2i", 0.278, 0.2026, 0.4193], ["H", "2i", 0.2532, 0.2212, 0.1215], ["H", "2i", 0.3582, 0.6908, 0.4949], ["H", "2i", 0.4621, 0.8044, 0.4022], ["H", "2i", 0.4204, 0.8972, 0.1053], ["H", "2i", 0.4407, 0.7168, 0.2262], ["H", "2i", 0.4836, 0.5418, 0.4171], ["H", "2i", 0.4944, 0.1867, 0.998], ["H", "2i", 0.4629, 0.4899, 0.0733], ["O", "2i", 0.4587, 0.1287, 0.2744], ["N", "2i", 0.4083, 0.5448, 0.7563]], "relaxed_in": "r²SCAN+rVV10", "starting_structure": "a measured one from the Crystallography Open Database"}, "ground_state": {"method": "r²SCAN+rVV10", "program": "dft", "energy_above_hull_meV_per_atom": 106, "magnetic_order": "none"}, "notes_on_the_results": {"notes": ["By Löwdin's projections, N's p orbital along the axis of Vzz holds 1.56 electrons, and the two across it 1.18 each on average. These counts move charge from anions to cations, so they compare only between sites with like neighbours, and to about 0.03 electron. In our tests such counts followed large changes of a gradient, but not always those of about 10%.", "Where the asymmetry is near 1, Vzz's sign and axis say little.", "The remaining notes are on the crystal's structure and ground state.", "Its volume ends 8% smaller than in the measured structure from which it began. The calculation leaves out thermal and zero-point expansion."]}, "run_times": {"this_property": ["r²SCAN+rVV10 single point with electric field gradients (80 atoms, 72 k-points): 32 s on 16 vCPUs (AMD EPYC).", "r²SCAN+rVV10 single point (80 atoms, 72 k-points): 45 s on 16 vCPUs (AMD EPYC).", "Together these used 21 vCPU-minutes."]}}